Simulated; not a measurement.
{"molecule": "Fe(CO)3(CNMe)", "what": "The cross section and rate for the ionisation of tricarbonyl(methyl isocyanide)iron by electrons, with its polarisability, in the gas", "formula": "C5H3FeNO3", "ligands": {"CO": "carbonyl", "CNMe": "methyl isocyanide"}, "about": "Each species is calculated as one molecule in vacuum, in its lowest form found. Molecules are chosen to fill series, and some have never been made.", "series": ["The ions of M(CO)3(CNMe), in the gas", "The ions of Fe(CO)3L (L neutral), in the gas"], "method": {"structure": "The lowest form found of the neutral, a triplet, from starts that the learned potential OrbMol-v2 proposed. It was relaxed in ωB97X-D3(BJ), in PySCF.", "cross_section": "The binary-encounter-Bethe (BEB) model of Kim and Rudd (Phys. Rev. A 50, 3954), a formula with no fitted constant, on the binding and kinetic energies of Hartree–Fock orbitals from PySCF 2.15.1. Those are in def2-TZVP. The level with the largest share (71%) of the orbital that ωB97X-D3(BJ)'s ion lacks is moved to ωB97M-V's vertical ionisation energy, as is any that lies above that, and the others keep Hartree–Fock's energies, which are often too deep. The rates depend strongly on those levels, so they're rougher than the peak. It's the total over all the ions that a collision gives, but leaves out excitation followed by autoionisation. Orbitals of like energies are listed together. Atoms beyond Ne have that basis uncontracted, and SBKJC core potentials, after Huo and Kim (Chem. Phys. Lett. 319, 576). Ionisation from those cores is left out.", "on_G₀W₀'s_levels": "The same sum, on ωB97X-D3(BJ)'s orbitals in that basis, with their binding energies from PySCF's G₀W₀ (density-fitted, by analytic continuation), and with no level moved. Each estimates a band of the photoelectron spectrum, without spin–orbit coupling, though beyond about 20 eV a real band often breaks up into satellites. Levels that DFT puts deeper than 40 eV only keep DFT's energies, and are marked so. A level's make-up is Löwdin's, in the free atoms' orbitals. Each spin has levels of its own, which only roughly stand for the ion's multiplets.", "dipole_and_polarisability": "ωB97M-V without its VV10 term, in PySCF, with all electrons in x2c-TZVPPall and diffuse functions. The polarisability is the electronic part alone, from the dipole in small static fields."}, "checks_against_measurements": ["On 1 measured peak cross section of a transition metal's compound, BEB on Hartree–Fock's levels is off by 0.30 Å² (2.0%), but that is too few to judge. BEB on G₀W₀'s levels is off by 9.7%.", "The rates, and the cross sections away from the peak, aren't checked.", "On 23 measured first photoelectron bands of transition metals' compounds (mostly closed shells), G₀W₀ is off by a mean of 0.25 eV (2.6%) and at most 0.7 eV, which passes the limit of 5% that was set beforehand. Their deeper levels aren't checked.", "On 16 measured polarisabilities (of hydrides, halides, three metallocenes and OsO4), ωB97M-V is off by a mean of 0.31 Å³ (3.6%), which passes the limit of 6% that was set beforehand, as do its trends. It had no case like this one, so this counts as unchecked."], "doubts": ["Some of these results are doubtful; see the notes after them."], "vertical_ionisation_energy_eV": {"ωB97M-V": 6.83, "PBE0-D3(BJ)": 7.03, "r²SCAN-D4": 7.48, "B2GP-PLYP-D3(BJ)": 6.93}, "Hartree–Fock_orbitals_[binding_eV,kinetic_eV,electrons]": [[6.3, 47.4, 1, "moved to the ionisation energy"], [6.4, 61.7, 1, "moved to the ionisation energy"], [9.8, 139.9, 1], [11.8, 104.1, 1], [12.2, 105.9, 1], [13.7, 113.1, 1], [14.4, 102.0, 1], [14.6, 37.9, 2], [14.7, 52.7, 1], [14.9, 61.7, 1], [15.0, 70.5, 1], [15.5, 54.2, 3], [15.7, 65.5, 1], [16.0, 53.5, 3], [16.5, 98.9, 1], [16.6, 50.8, 2], [16.9, 54.8, 2], [17.2, 150.6, 1], [17.3, 52.4, 2], [17.7, 68.1, 1], [18.2, 121.3, 1], [18.3, 50.0, 1], [18.6, 108.6, 1], [18.7, 29.2, 2], [18.8, 34.1, 1], [18.8, 64.3, 1], [18.9, 81.5, 1], [20.5, 76.9, 2], [21.0, 67.8, 3], [21.6, 45.1, 2], [21.9, 55.9, 1], [29.4, 44.2, 2], [36.5, 59.0, 2], [39.5, 77.2, 5], [40.2, 78.0, 1], [68.2, 102.1, 3], [79.6, 105.4, 3], [109.5, 55.8, 1], [119.1, 56.8, 1], [308.3, 436.1, 10], [426.4, 601.7, 2], [560.7, 794.4, 6]], "BEB_cross_section_Å²": {"8 eV": 0.263, "10 eV": 0.718, "12 eV": 1.15, "15 eV": 1.83, "20 eV": 4.17, "30 eV": 9.16, "50 eV": 14.1, "70 eV": 15.9, "100 eV": 16.4, "200 eV": 14.2, "500 eV": 9.03, "1000 eV": 5.67}, "its_peak": {"eV": 95, "Å²": 16.4}, "BEB_rate_coefficient_for_Maxwellian_electrons_m³_per_s": {"kT = 2 eV": {"value": 7.8e-16, "with_the_methods'_highest_and_lowest_ionisation_energies": [5.1e-16, 7.8e-16]}, "kT = 3 eV": {"value": 3.8e-15, "with_the_methods'_highest_and_lowest_ionisation_energies": [2.9e-15, 3.8e-15]}, "kT = 5 eV": {"value": 1.9e-14, "with_the_methods'_highest_and_lowest_ionisation_energies": [1.6e-14, 1.9e-14]}, "kT = 10 eV": {"value": 9.5e-14, "with_the_methods'_highest_and_lowest_ionisation_energies": [8.9e-14, 9.5e-14]}}, "on_G₀W₀'s_levels": {"G₀W₀_levels_[binding_eV,kinetic_eV,electrons,make-up]": [[6.8, 111.0, 1, "56% Fe 3d, 20% C 2p"], [7.1, 140.9, 2, "77% Fe 3d"], [7.4, 130.3, 2, "55% Fe 3d"], [7.8, 134.5, 1, "64% Fe 3d"], [8.3, 157.6, 2, "84% Fe 3d"], [13.5, 39.6, 4, "42% C 2p, 39% N 2p"], [13.7, 59.4, 2, "35% C 2s, 25% C 2p"], [13.8, 53.7, 1, "41% C 2p, 38% C 2s"], [13.9, 77.2, 2, "26% Fe 3d, 24% C 2s"], [14.0, 64.2, 1, "34% C 2p, 32% C 2s"], [14.9, 54.2, 8, "66% O 2p, 29% C 2p"], [15.1, 53.6, 4, "62% O 2p, 32% C 2p"], [15.6, 50.9, 2, "36% O 2p, 29% C 2p"], [17.2, 30.1, 4, "50% C 2p, 23% N 2p"], [18.0, 71.6, 4, "55% O 2p, 20% O 2s"], [18.5, 58.7, 2, "33% O 2p, 27% C 2s"], [19.3, 43.9, 2, "32% C 2p, 20% N 2p"], [25.8, 45.9, 2, "40% C 2s, 38% N 2p"], [30.7, 59.4, 2, "50% N 2s, 25% C 2s"], [33.9, 78.5, 6, "58% O 2s"], [61.1, 102.9, 3, "99% Fe 3p", "DFT's"], [63.7, 103.9, 3, "99% Fe 3p", "DFT's"], [96.5, 55.9, 1, "96% Fe 3s", "DFT's"], [98.9, 56.2, 1, "96% Fe 3s", "DFT's"], [282.2, 435.4, 10, "99% C 1s", "DFT's"], [394.4, 601.1, 2, "99% N 1s", "DFT's"], [524.4, 793.7, 6, "100% O 1s", "DFT's"]], "BEB_cross_section_Å²": {"8 eV": 0.207, "10 eV": 0.885, "12 eV": 1.53, "15 eV": 2.66, "20 eV": 6.37, "30 eV": 12.5, "50 eV": 18.2, "70 eV": 20.1, "100 eV": 20.5, "200 eV": 17.6, "500 eV": 11.1, "1000 eV": 6.97}, "its_peak": {"eV": 91, "Å²": 20.6}, "BEB_rate_coefficient_for_Maxwellian_electrons_m³_per_s": {"kT = 2 eV": 9.5e-16, "kT = 3 eV": 5.1e-15, "kT = 5 eV": 2.7e-14, "kT = 10 eV": 1.3e-13}, "agreement": "Its first level, at 6.80 eV, is within 1% of ωB97M-V's vertical ionisation energy. Its peak is 25% above that on Hartree–Fock's levels, and its rate at kT = 3 eV is 34% above theirs."}, "in_ωB97M-V": {"dipole_moment_D": 7.73, "mean_polarisability_Å³": 18.0}, "atoms_in_ωB97X-D3(BJ)_Å": "Fe 0.000 0.000 0.000; C -0.682 1.561 0.695; O -1.132 2.530 1.108; C -1.491 -1.057 0.218; O -2.440 -1.687 0.340; C -0.214 0.398 -1.784; O -0.384 0.660 -2.887; C 1.768 -0.560 0.701; N 2.802 -0.878 1.119; C 4.068 -1.264 1.636; H 4.861 -0.920 0.956; H 4.110 -2.358 1.725; H 4.213 -0.810 2.626", "notes_on_the_results": {"doubts": ["The methods disagree on the spin of Fe(CO)3(CNMe): the singlet is lower in B2GP-PLYP-D3(BJ), by up to 1.66 eV. The relaxed Fe(CO)3(CNMe) is taken as the triplet in every method.", "In the reference determinant of B2GP-PLYP-D3(BJ), Fe(CO)3(CNMe) is a mixture of spins (⟨S²⟩ is 2.63, against 2.00 for a pure triplet), which makes B2GP-PLYP-D3(BJ) less sure."]}, "run_times": ["ωB97X-D3(BJ) relaxations of a neutral species, with its vibrations, and its single points in four functionals and with spin–orbit coupling, and its ions at that structure, its Hartree–Fock orbitals and its dipole in small fields, in PySCF (13 atoms): 1,518 s on 8 vCPUs (AMD EPYC).", "ωB97X-D3(BJ) single points of a neutral and its cation, with the neutral's Hartree–Fock orbitals and G0W0 levels, in PySCF (13 atoms): 351 s on 8 vCPUs (Intel Xeon)."]}